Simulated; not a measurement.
{"formula": "Cu2InAlS4", "space_group": "I-42m", "property": "second-order optical susceptibility", "method": {"name": "r²SCAN perturbation theory to third order, for the electrons at low frequency with the ions held", "program": "The DFT code, with our own scripts for the figures over directions", "known_error": "In our tests on CdTe, ZnGeP₂, GaAs and ZnO, whose gaps in r²SCAN are under 1.5 eV, the largest entries were 1.2, 1.2, 1.35 and 3.2 times those measured with infrared light (ZnO's by Zu et al., arXiv:2304.14532), and a smaller entry was far rougher."}, "notes": ["The response has local fields but no excitons, and keeps r²SCAN's own gap, which is about 0.9 eV on its k-mesh, though a mesh can miss the band edges.", "d is half of χ⁽²⁾, in Voigt's notation with x, y and z along a, b and c. Symmetry, and Kleinman's at low frequency, gives the entries that aren't listed, and all change sign in the inverted crystal.", "A powder's d is Kurtz and Perry's root mean square over orientations, which ignores phase matching. The largest d is a size, without its sign.", "Miller's ratio is the powder's d over the cube of the mean linear susceptibility.", "Copper's filled 3d levels lie too high in r²SCAN, which often makes the gap far too narrow, so the electrons' response may be several times too large.", "A direction in square brackets is a lattice vector's.", "The remaining notes are on the crystal's structure and ground state.", "r²SCAN puts Cu's and Ag's filled d levels too high, so such a compound's gap is typically 0.6 to 1.1 eV too narrow, and can close."], "values": {"powder_d_pm_per_V": 4.92, "largest_d_with_pump_and_harmonic_polarised_alike_pm_per_V": 6.73, "light_polarised_for_that_d": "along [221]", "d_pm_per_V": {"d14": 5.82}, "refractive_indices_for_light_polarised": {"across c": 2.609, "along c": 2.642}, "miller_ratio_pm_per_V": 0.024}, "structure": {"cell": {"a": 5.416, "c": 10.739}, "sites": [["Cu", "4d", 0, 0.5, 0.25], ["In", "2a", 0, 0, 0], ["Al", "2b", 0, 0, 0.5], ["S", "8i", 0.2325, 0.2325, 0.3689]], "relaxed_in": "r²SCAN", "starting_structure": "a calculated one from the Alexandria database"}, "ground_state": {"method": "r²SCAN", "program": "dft", "energy_above_hull_meV_per_atom": 4, "magnetic_order": "none"}, "run_times": {"this_property": ["r²SCAN DFPT Raman tensors and χ⁽²⁾ with their ground state (8 atoms, 5×5×5 k-mesh, 9×9×9 k-mesh for the density and further k-points of its own for the field's response): 3.8 min on 16 vCPUs (AMD EPYC)."]}}